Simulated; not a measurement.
{"property": "binding energies and charge levels of a defect pair", "host": "fluorite CaF₂", "formula": "CaF2", "space_group": "Fm-3m", "defect": "La on a site of Ca next to O on a site of F", "symbol": "La_Ca–O_F", "method": "The defects' values and the gaps are calculated by DFT, and not measured. The main ones are the hybrid HSE06's, with PBE0's and r²SCAN's beside them where those were obtained. The program is the DFT code (and for some runs version 0.2.0), a plane-wave PAW code, at 420 eV, with one mean-value k-point in each supercell. In every functional the cell is held at r²SCAN's lattice, and the host's sites and the distances between them are r²SCAN's. At each charge r²SCAN relaxed many starts in the small cell (sites, bonds made or broken, spins and random moves), and the best of those in the main cell. HSE06 then relaxed the best few at the charges that might be stable, with further starts where a carrier might settle on one atom. PBE0, whose gap is wider, relaxed HSE06's lowest states again. Charged cells have Kumagai and Oba's correction (Phys. Rev. B 89, 195205), by our own code, with the static permittivity. Band edges are the perfect crystal's in the same functional, a hybrid's from a coarse mesh plus r²SCAN's change to a fine one, and they aren't shifted to the measured gap. As a check of the size, r²SCAN's lowest structures were relaxed again in the large cell. There is no spin–orbit coupling, dispersion term or vibrational energy. Each run's spin is collinear and fixed. Open shells with no net spin were tried only on dangling bonds in a covalent crystal, or where some moments had turned over by themselves. Holes on separate anions were mostly tried only with parallel spins, so their net spin is undecided.", "known_error": "Against 60 measured levels of pairs, most of them in Si and none a deep one in an oxide, this method's HSE06 missed by 0.09 eV on average and by at most 0.42, so close levels or spins may be in the wrong order, and 14 of the 60 came out metastable or at or beyond a band's edge. Against 18 measured binding energies HSE06 missed by 0.21 eV on average and by at most 0.74, nearly always binding too strongly. Other functionals' values weren't checked against measurements. Levels in wide-gap oxides and nitrides are probably less sure, since they move with the share of exact exchange. The large cell moved about 95% of r²SCAN's levels and bindings by 0.09 eV or less, though it tends to move a layered host's further. Searching 61 defects again, with three times the random moves, found a lower state in HSE06 for 5 of them, by 0.2 to 0.5 eV, and at 7 of 183 stable charges.", "definitions": "The two parts are nearest neighbours of their kinds of site, and an interstitial lies beside its partner or on an atom beside it. A binding energy is the separate parts' energy less the pair's, so it's positive where they attract. At a fixed charge the parts share it in the cheapest way that their counted states allow, which may leave a hole (h⁺) or an electron (e⁻) to the crystal. At a given Fermi level each has its own stable charge, and electrons come and go at that level. A neutral defect is the lowest of its neutral state and its charged ones with their carriers given to the crystal, at the band's edge or self-trapped. Each charge has the lowest sites, shape and spin that were found for it, so a level may join states on unlike sites. Levels are thermodynamic. Stable charges, structures and unlabelled values are HSE06's. A level at or just beyond an edge is of a localised state, and may lie inside the real gap, above all where HSE06's is too narrow. Another functional's values are for the same charges, from its own valence band, and may lie outside its own gap. They're left out where no such state was obtained in it, or its lowest isn't counted. A state isn't counted if a carrier has over 30% of its weight spread on the far half of the atoms, so shallow, hydrogen-like levels are missing, and such a donor or acceptor shows as charged across the gap. Nor is one in which the host breaks down at an extreme charge, by joining its anions with more holes than the parts bring or by further atoms leaving their sites, though most that have a milder charge's shape do count, as do most pairs with v_O at +2. Such states weren't searched in full. A state's energy is its cell's less the perfect cell's, with its electrons exchanged at the valence band's top and no reservoir for its atoms. Its nearest atoms are in Å from its middle. An atom's moment is the spin in its share of the cell, which can be a neighbour's dangling bond's. A small v is a vacancy.", "notes_with_values_in_HSE06_unless_they_name_another_method": ["Some of these results are doubtful; see the notes after them."], "band_gap_eV": {"HSE06": 9.45, "PBE0": 10.22, "r2SCAN": 8.03}, "binding_energies": {"at_fixed_charge": [{"reaction": "La_Ca(+1) + O_F(+1) → La_Ca–O_F(+2)", "binding_eV": {"HSE06": -0.51, "PBE0": -0.51, "r2SCAN": -0.43, "r2SCAN_in_the_large_cell": -0.51}}, {"reaction": "La_Ca(+1) + O_F(0) → La_Ca–O_F(+1)", "binding_eV": {"HSE06": 0.04, "PBE0": 0.04, "r2SCAN": 0.05, "r2SCAN_in_the_large_cell": 0.04}}, {"reaction": "La_Ca(+1) + O_F(-1) → La_Ca–O_F(0)", "binding_eV": {"HSE06": 1.22, "PBE0": 1.23, "r2SCAN": 1.24, "r2SCAN_in_the_large_cell": 1.23}}, {"reaction": "La_Ca(-1) + O_F(-1) → La_Ca–O_F(-2)", "binding_eV": {"HSE06": 0.07, "PBE0": 0.07, "r2SCAN": 0.08, "r2SCAN_in_the_large_cell": 0.08}}], "by_fermi_level_in_HSE06": [{"fermi_level": "the host's own trapped hole's", "reaction": "La_Ca(+1) + O_F(+2) + e⁻ → La_Ca–O_F(+2)", "binding_eV": {"HSE06": -0.97}}, {"fermi_level": "mid-gap", "reaction": "La_Ca(+1) + O_F(-1) → La_Ca–O_F(0)", "binding_eV": {"HSE06": 1.22}}, {"fermi_level": "the conduction band's bottom", "reaction": "La_Ca(-2) + O_F(-1) → La_Ca–O_F(-2) + e⁻", "binding_eV": {"HSE06": -0.04}}], "between_neutral_defects_in_HSE06": {"binding_eV": {"HSE06": 5.64}, "with_their_carriers_in_the_crystal": []}, "further_apart_in_r2SCAN": {"charge": 0, "about": "Some pairings beyond nearest neighbours, on the nearest pair's kinds of site, each relaxed once at its spin, with no search. A negative energy means that it's bound more strongly.", "pairings": [{"sites_apart_Å": 4.51, "energy_above_the_nearest_pair_eV": {"r2SCAN": 0.77}}]}}, "stable_charges_in_HSE06": [2, 1, 0, -2], "charge_transition_levels": [{"transition": "(+2/+1)", "above_valence_band_eV": {"HSE06": 1.64, "PBE0": 2.03, "r2SCAN": 0.48, "r2SCAN_in_the_large_cell": 0.41}, "below_conduction_band_in_HSE06_eV": 7.81}, {"transition": "(+1/0)", "above_valence_band_eV": {"HSE06": 3.0, "PBE0": 3.41, "r2SCAN": 1.88, "r2SCAN_in_the_large_cell": 1.88}, "below_conduction_band_in_HSE06_eV": 6.45}, {"transition": "(0/-2)", "above_valence_band_eV": {"HSE06": 9.27, "PBE0": 9.67, "r2SCAN": 8.11, "r2SCAN_in_the_large_cell": 8.11}, "below_conduction_band_in_HSE06_eV": 0.18}], "levels_of_metastable_charges_between": [{"transition": "(0/-1)", "above_valence_band_eV": {"HSE06": 9.36, "r2SCAN": 8.12}, "below_conduction_band_in_HSE06_eV": 0.09}, {"transition": "(-1/-2)", "above_valence_band_eV": {"HSE06": 9.19, "r2SCAN": 8.1}, "below_conduction_band_in_HSE06_eV": 0.26}], "parts_alone": {"La_Ca": {"stable_charges_in_HSE06": [1, 0, -1, -2], "charge_transition_levels": [{"transition": "(+1/0)", "above_valence_band_eV": {"HSE06": 8.61, "PBE0": 9.01, "r2SCAN": 7.37, "r2SCAN_in_the_large_cell": 7.38}, "below_conduction_band_in_HSE06_eV": 0.84}, {"transition": "(0/-1)", "above_valence_band_eV": {"HSE06": 8.78, "PBE0": 9.18, "r2SCAN": 7.7, "r2SCAN_in_the_large_cell": 7.68}, "below_conduction_band_in_HSE06_eV": 0.67}, {"transition": "(-1/-2)", "above_valence_band_eV": {"HSE06": 9.35, "r2SCAN": 8.13}, "below_conduction_band_in_HSE06_eV": 0.11}]}, "O_F": {"stable_charges_in_HSE06": [2, 1, 0, -1], "charge_transition_levels": [{"transition": "(+2/+1)", "above_valence_band_eV": {"HSE06": 0.86, "PBE0": 1.25, "r2SCAN": -0.09, "r2SCAN_in_the_large_cell": -0.06}, "below_conduction_band_in_HSE06_eV": 8.59}, {"transition": "(+1/0)", "above_valence_band_eV": {"HSE06": 2.19, "PBE0": 2.58, "r2SCAN": 0.97, "r2SCAN_in_the_large_cell": 0.96}, "below_conduction_band_in_HSE06_eV": 7.27}, {"transition": "(0/-1)", "above_valence_band_eV": {"HSE06": 4.19, "PBE0": 4.6, "r2SCAN": 3.07, "r2SCAN_in_the_large_cell": 3.07}, "below_conduction_band_in_HSE06_eV": 5.26}]}}, "states": [{"method": "HSE06", "charge": 2, "stable_for_fermi_levels_eV": [0.0, 1.64], "net_spin_μB": 0, "structure": "One F lies between the sites, with 1 O at 1.45 Å, 2 Ca at 2.29 Å and 4 F at 2.75 to 2.83 Å. One La lies on an 8-fold site of Ca, with 7 F at 2.35 to 2.41 Å and 1 O at 2.53 Å. One O lies on a 4-fold site of F, with 1 F at 1.45 Å, 3 Ca at 2.50 to 2.57 Å and 1 La at 2.53 Å. A 4-fold site of F is empty, 1.05 Å from the F, 4.50 Å from the La and 2.50 Å from the O.", "energy_eV": {"HSE06": -4199.871}, "of_which_Kumagai_Oba_correction_eV": 1.181, "nearest_atoms": ["F 0.85 -0.30 0.31", "La -2.15 1.04 -1.04", "O -0.60 -0.38 0.37", "Ca 0.49 1.22 1.99", "Ca 0.49 -1.98 -1.21", "F -0.76 2.38 -2.37", "F -3.53 2.38 -2.39", "F -3.36 -0.40 0.38", "F -3.55 2.36 0.35", "F -3.55 -0.36 -2.37", "F -0.82 2.41 0.42", "F -0.81 -0.41 -2.42", "F 4.32 -0.34 0.37", "Ca 3.32 -1.80 1.81", "Ca 3.31 1.11 -1.08", "Ca -2.17 -1.81 1.81", "F 1.92 -2.93 0.32", "F 1.91 -0.31 2.94", "F 1.90 -0.40 -2.23", "F 1.90 2.24 0.41", "F -0.84 -0.31 3.11", "F -0.83 -3.12 0.31"], "next_state_found": {"method": "HSE06", "higher_by_eV": {"HSE06": 0.41}, "net_spin_μB": 2, "structure": "One O lies 0.47 Å from a 4-fold site of F, with 1 F at 2.01 Å, 3 Ca at 2.41 to 2.86 Å and 1 La at 2.77 Å. One La lies on an 8-fold site of Ca, with 7 F at 2.30 to 2.38 Å and 1 O at 2.77 Å. Those two atoms are 2.77 Å apart. Its largest moments, in μB, are 1.63 on O and 0.28 on F."}}, {"method": "HSE06", "charge": 1, "stable_for_fermi_levels_eV": [1.64, 3.0], "net_spin_μB": 1, "structure": "One La lies on an 8-fold site of Ca, with 7 F at 2.36 to 2.39 Å and 1 O at 2.41 Å. One O lies on a 4-fold site of F, with 1 La at 2.41 Å, 3 Ca at 2.42 to 2.44 Å and 6 F at 2.54 to 2.81 Å. Those two atoms are 2.41 Å apart. Its largest moments, in μB, are 0.92 on O.", "energy_eV": {"HSE06": -4198.232}, "of_which_Kumagai_Oba_correction_eV": 0.372, "nearest_atoms": ["La -0.69 0.70 -0.70", "O 0.69 -0.70 0.70", "F 0.67 2.07 -2.07", "F -2.09 2.06 -2.07", "F -1.99 -0.71 0.71", "F -2.09 -0.70 -2.04", "F 0.66 -0.70 -2.10", "F -2.09 2.04 0.69", "F 0.65 2.10 0.69", "Ca 2.03 0.71 2.14", "Ca 2.03 -2.14 -0.71", "Ca -0.69 -2.13 2.13", "F 3.23 -0.69 0.69", "F 0.64 -0.69 3.46", "F 0.65 -3.45 0.68"]}, {"method": "HSE06", "charge": 0, "stable_for_fermi_levels_eV": [3.0, 9.27], "net_spin_μB": 0, "structure": "One La lies on an 8-fold site of Ca, with 1 O at 2.17 Å and 7 F at 2.42 to 2.55 Å. One O lies on a 4-fold site of F, with 1 La at 2.17 Å, 3 Ca at 2.30 Å and 6 F at 2.82 to 2.84 Å. Those two atoms are 2.17 Å apart.", "energy_eV": {"HSE06": -4195.229}, "of_which_Kumagai_Oba_correction_eV": 0, "nearest_atoms": ["La -0.63 0.63 -0.63", "O 0.63 -0.63 0.63", "Ca -0.65 -1.98 1.98", "Ca 1.98 0.65 1.98", "Ca 1.98 -1.98 -0.65", "F 0.67 2.21 0.67", "F -2.21 -0.67 0.67", "F 0.67 -0.67 -2.21", "F -2.09 -0.69 -2.08", "F 0.69 2.09 -2.09", "F -2.09 2.09 0.69", "F -2.10 2.10 -2.10", "F 0.65 -3.44 0.65", "F 3.44 -0.65 0.64", "F 0.65 -0.65 3.44"]}, {"method": "HSE06", "charge": -1, "stable_for_fermi_levels_eV": null, "net_spin_μB": 1, "structure": "One La lies on an 8-fold site of Ca, with 1 O at 2.24 Å and 7 F at 2.47 to 2.56 Å. One O lies on a 4-fold site of F, with 1 La at 2.24 Å, 3 Ca at 2.28 Å and 6 F at 2.77 to 2.85 Å. Those two atoms are 2.24 Å apart. Its largest moments, in μB, are 0.21 on La.", "energy_eV": {"HSE06": -4185.868}, "of_which_Kumagai_Oba_correction_eV": 0.068}, {"method": "HSE06", "charge": -2, "stable_for_fermi_levels_eV": [9.27, 9.45], "net_spin_μB": 0, "structure": "One F lies between the sites, with 8 F at 2.48 to 2.56 Å, 1 La at 2.61 Å and 3 Ca at 2.62 to 2.63 Å. One O lies on a 4-fold site of F, with 1 La at 2.23 Å, 3 Ca at 2.28 to 2.29 Å and 6 F at 2.81 to 2.85 Å. One La lies on an 8-fold site of Ca, with 1 O at 2.23 Å and 7 F at 2.48 to 2.62 Å. A 4-fold site of F is empty, 4.41 Å from the F, 3.80 Å from the O and 2.41 Å from the La.", "energy_eV": {"HSE06": -4176.68}, "of_which_Kumagai_Oba_correction_eV": 0.532, "nearest_atoms": ["F 0.00 2.63 0.01", "O 1.32 -1.30 1.32", "La 0.04 0.01 0.04", "Ca 0.06 -2.65 2.65", "Ca 2.65 -2.65 0.05", "Ca -0.05 -2.68 -2.69", "Ca 2.69 -0.07 2.69", "Ca -2.71 -2.67 -0.06", "Ca -2.73 -0.06 -2.71", "F -1.53 1.41 -1.52", "F 1.51 1.31 -1.49", "F -1.49 1.31 1.51", "F 1.57 1.50 1.57", "F -1.49 -1.36 1.47", "F 1.47 -1.36 -1.49", "F 1.43 4.16 -1.44", "F -1.45 4.19 1.43", "F 1.41 4.24 1.42", "F -1.42 4.21 -1.43", "Ca -2.62 2.75 -0.01", "Ca 0.00 2.78 2.63", "Ca 2.63 2.77 0.00", "Ca -0.01 2.74 -2.62", "Ca -0.01 5.37 -0.01", "F -1.37 -1.35 -4.16", "F -1.38 -4.15 -1.38"], "next_state_found": {"method": "HSE06", "higher_by_eV": {"HSE06": 0.08}, "net_spin_μB": 0, "structure": "One F lies between the sites, with 8 F at 2.48 to 2.58 Å, 3 Ca at 2.56 to 2.61 Å and 1 La at 2.61 Å. One La lies on an 8-fold site of Ca, with 1 O at 2.21 Å and 7 F at 2.50 to 2.62 Å. One O lies on a 4-fold site of F, with 1 La at 2.21 Å, 3 Ca at 2.26 to 2.31 Å and 5 F at 2.77 to 2.84 Å. A 4-fold site of F is empty, 4.43 Å from the F, 2.31 Å from the La and 2.73 Å from the O."}}, {"method": "HSE06", "charge": -3, "stable_for_fermi_levels_eV": null, "net_spin_μB": 1, "structure": "One F lies between the sites, with 4 Ca at 2.43 to 2.81 Å, 1 La at 2.47 Å and 7 F at 2.48 to 2.71 Å. One La lies on an 8-fold site of Ca, with 1 O at 2.33 Å and 7 F at 2.47 to 2.74 Å. One O lies on a 4-fold site of F, with 3 Ca at 2.21 to 2.25 Å, 1 La at 2.33 Å and 3 F at 2.79 to 2.86 Å. A 4-fold site of F is empty, 2.12 Å from the F, 2.15 Å from the La and 3.85 Å from the O. Its largest moments, in μB, are 0.40 on La and 0.10 on F.", "energy_eV": {"HSE06": -4166.676}, "of_which_Kumagai_Oba_correction_eV": 1.508}], "search": {"charges_tried": [-4, -3, -2, -1, 0, 1, 2, 3, 4], "r2SCAN_relaxations_in_the_small_cell": 417, "r2SCAN_relaxations_in_the_main_cell": 73, "HSE06_relaxations": 27}, "host_crystal": {"lattice": "relaxed in r²SCAN", "primitive_cell_Å": ["2.7193 -2.7193 0.0000", "-2.7193 0.0000 -2.7193", "2.7193 2.7193 0.0000"], "atoms_Å": ["Ca 0.0000 0.0000 0.0000", "F 1.3596 -1.3596 -1.3596", "F 1.3596 1.3596 -1.3596"], "static_permittivity_in_r2SCAN_xx_yy_zz": [7.2, 7.2, 7.2], "supercells": {"small": {"atoms": 72, "nearest_image_Å": 10.2}, "main": {"atoms": 120, "nearest_image_Å": 12.8, "matrix": [[-4, -3, -1], [-2, 2, 1], [-2, -3, -4]], "k_point": [0.23, -0.23, 0.25]}, "large": {"atoms": 240, "nearest_image_Å": 16.3}}}, "notes_on_the_results": {"notes_with_values_in_HSE06_unless_they_name_another_method": ["La_Ca–O_F(+2) has more of the host's atoms off their sites than at 0, so its further carriers may be held by the rearranged host as much as by the defect.", "La_Ca–O_F(-2) has more of the host's atoms off their sites than at 0, so its further carriers may be held by the rearranged host as much as by the defect.", "La_Ca(-1) has more of the host's atoms off their sites than at +1, so its further carriers may be held by the rearranged host as much as by the defect.", "La_Ca(-2) has more of the host's atoms off their sites than at +1, so its further carriers may be held by the rearranged host as much as by the defect.", "La_Ca(-2) has more electrons than such parts usually hold, near the conduction band, so some may be the host's own.", "La_Ca(-2) wasn't searched in full, and its shape wasn't carried to further charges or to pairs, so a pair's binding against it may be too weak.", "O_F(+2) has more of the host's atoms off their sites than at -1, so its further carriers may be held by the rearranged host as much as by the defect.", "O_F(+1) has more of the host's atoms off their sites than at -1, so its further carriers may be held by the rearranged host as much as by the defect.", "In HSE06 the host traps a hole by itself, 0.40 eV from the band's edge, so a further one that a defect holds no more than 0.05 eV deeper isn't counted."]}, "run_times": ["search of many r²SCAN relaxations, four at a time, in the small cell, 12 runs (72 atoms): 399 to 1,862 s each on 16 vCPUs (AMD EPYC).", "r²SCAN relaxation, in the main cell, 75 runs: 28 to 282 s each on 8 vCPUs (AMD EPYC, Intel Xeon).", "HSE06 band edges, in the primitive cell (3 atoms): 7 s on 32 vCPUs (AMD EPYC).", "r²SCAN band edges, in the primitive cell, 2 runs (3 atoms): 5 to 17 s each on 32 vCPUs (AMD EPYC).", "HSE06 relaxation, in the main cell, 28 runs: 5 to 27 s each on one H100.", "r²SCAN relaxation, in the large cell, 6 runs: 4 to 10 s each on one H100.", "PBE0 relaxation, in the main cell, 6 runs: 5 to 9 s each on one H100.", "PBE0 band edges, in the primitive cell (3 atoms): 6 s on 32 vCPUs (AMD EPYC)."]}